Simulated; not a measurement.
{"step": "tmeda* → CH3N(CH3)CH2CHN(CH3)CH3* + H*", "abbreviations": {"tmeda": "tetramethylethylenediamine, C6H16N2"}, "face": "Co(0001)", "about": "Part of a network of reactions for the thermal atomic layer deposition of Co on itself. The slab was cut from the crystal at rev-vdW-DF2's lattice (a = 2.478, c = 4.003 Å), and is 6.0 Å thick, with its lowest 50% of atoms held. It's a magnet in rev-vdW-DF2, with up to 1.7 μB on an atom, and the learned potentials that proposed its structures take no spin. In rev-vdW-DF2's tests of this slab with Cl, CO and an adatom, a finer k-mesh than the energies' moved an energy of adsorption by up to 0.02 eV (1.2%), a wider cell (where the site was the same) by 0.01 eV (0.7%), and more held layers by 0.02 eV (0.9%), where the percentages are of those energies' mean size. r²SCAN+rVV10 makes the clean slab a stronger magnet than rev-vdW-DF2 does (1.80 μB an atom against 1.67), and can stand apart on it: counted from CH₄ and H₂, it puts a C atom 0.67 eV higher, against at most 0.13 on the pure metals without spin.", "method": "Plane-wave PAW DFT in our DFT code. rev-vdW-DF2 made the structures and vibrations, from starts that learned potentials proposed, and r²SCAN+rVV10, optB88-vdW and RPBE are single points on those structures. optB88-vdW is close kin to rev-vdW-DF2, so their agreement shows little, and RPBE has no dispersion, so it binds large fragments too weakly. A star marks what is adsorbed. Each fragment is alone in its cell on a clean face, where a film that grows is crowded and rough. Energies are electronic, with no zero-point energy unless they say so. The slab is Co64, with its lowest 32 atoms held, in a cell of 0.85 nm² by 25 Å, with a dipole correction. Its k-mesh is 2×2 shifted for structures and 3×3 shifted for energies, which are extrapolated from a Gaussian smearing of 0.2 eV. Each energy had a search for lower electronic states. rev-vdW-DF2's also tested for a magnet, and the other methods have spin only where it found one. Wavenumbers are with the slab held still, so by the reduced mass the stretch of a bond to one of its atoms is too low, by up to about half where that atom is much the lighter. Reactants and products are each at their lowest found, and apart, from runs that aren't among those timed here. Free molecules and solids were relaxed in rev-vdW-DF2 too, in cells and meshes of their own, and each method has one cutoff for them and the slab. Atoms count as bonded within 1.22 times the sum of their covalent radii plus 0.1 Å, and hollows of different stacking aren't told apart.", "search": "The learned potential PET-MAD began 18 scans and 40 guesses with the bonds half made, and refined the lowest, which it also tried at 24 other places. Another learned potential climbed from 32 copies of the lowest tops. DFT tried 2 of the lowest paths, and a lower one may exist. Moves between sites and conformers are taken to be faster than the step. One calculator jumped between all these structures, which is the likely cause of any warning on its trajectory's energy.", "known_errors": ["Against 15 barriers of small molecules on Ru, Rh, Ir and NiAl, derived from measurements (three are those of functionals that match molecular beams, one of them RPBE), the mean absolute error was 0.41 eV (46% of the mean size) in rev-vdW-DF2, 0.50 (55%) in r²SCAN+rVV10, 0.35 (39%) in optB88-vdW and 0.16 (18%) in RPBE. On average rev-vdW-DF2 put the 7 from the gas 0.56 eV (77%) too low, the 5 splittings on the surface 0.29 eV (31%) too low and the 3 recombinations 0.28 eV (22%) too high. In rev-vdW-DF2, 29 differences between them of over 0.2 eV (0.87 on average) were 58% off, and 86% had the right sign. So rev-vdW-DF2 missed our pass mark (0.2 eV and 25%, with differences under 50% off and 85% right in sign). RPBE met it. Trends between faces are barely tested. No measured case had a halogen, a precursor or a large ligand, or was on Mo or a silicide.", "A random 162 steps were searched again on PET-MAD alone, about three times as hard and from another seed. In rev-vdW-DF2 its top was over 0.1 eV lower (about 14% of a typical barrier) in 24, and that much higher in 11. Only 10 of the lower ones were converged saddles that lead to the products, and those were at most 0.5 eV lower.", "As a test of the program alone, VASP made r²SCAN+rVV10 single points on the same structures for 1099 steps of smaller fragments without spin. Its barriers differed from our DFT code's by a mean 0.004 eV (0.6% of their mean size), and by at most 0.03."], "outcome": "The top is a saddle that was converged on DFT's forces, with a negative curvature along its mode. DFT relaxations from its two sides gave the structures before and after it. Those could stop at 0.05 eV/Å, so either may be a shelf and no true minimum.", "top_above_the_reactants_eV": {"rev-vdW-DF2": 0.63, "r²SCAN+rVV10": 0.74, "optB88-vdW": 0.72, "RPBE": 0.61, "range": "0.13 eV, 19% of their mean size (0.11 eV without RPBE)"}, "top_above_the_free_molecule_eV": {"rev-vdW-DF2": -0.82, "r²SCAN+rVV10": -1.05, "optB88-vdW": -0.86, "RPBE": 1.17, "range": "2.22 eV, 228% of their mean size (0.23 eV without RPBE)", "signs": "differ, but only by RPBE's"}, "reaction_energy_eV": {"rev-vdW-DF2": -0.25, "r²SCAN+rVV10": -0.28, "optB88-vdW": -0.11, "RPBE": 0.01, "range": "0.29 eV, 178% of their mean size (0.17 eV without RPBE)", "signs": "too near zero to tell"}, "rates": {"about": "By transition-state theory, at kT/h over the highest in free energy of the top and the two sides, with no tunnelling, diffusion or count of equivalent paths. Where two fragments meet, a constant is per site, and is to be multiplied by both coverages. The adsorbate's atoms vibrate harmonically on a rigid slab, with imaginary modes and those under 50 cm⁻¹ raised to that, which understates the entropy of what is loosely bound.", "°C": [200, 300, 400], "forward": {"rev-vdW-DF2_zero_point_change_to_the_top_eV": -0.21, "rev-vdW-DF2_prefactor_over_the_top_at_300_°C_per_s": "4.1e+13", "log10_rate_constant_per_s": {"rev-vdW-DF2": [9.0, 9.9, 10.5], "r²SCAN+rVV10": [7.9, 9.0, 9.7], "optB88-vdW": [8.1, 9.1, 9.9], "RPBE": [9.2, 10.1, 10.7], "range": [1.3, 1.1, 1.0], "range_without_RPBE": [1.1, 0.9, 0.8]}}, "backward": {"rev-vdW-DF2_zero_point_change_to_the_top_eV": -0.05, "rev-vdW-DF2_prefactor_over_the_top_at_300_°C_per_s": "8.0e+13", "log10_rate_constant_per_s": {"rev-vdW-DF2": [4.9, 6.6, 7.8], "r²SCAN+rVV10": [3.5, 5.4, 6.7], "optB88-vdW": [5.5, 7.1, 8.1], "RPBE": [7.9, 9.1, 9.9], "range": [4.4, 3.7, 3.2], "range_without_RPBE": [2.0, 1.7, 1.4]}}, "from_the_gas": {"about": "Of an ideal gas that is trapped at every collision, and then either leaves or takes this step, on 15 sites a nm².", "collisions_per_site_and_s_at_10_Pa": [7500.0, 6800.0, 6300.0], "log10_chance_per_collision": {"rev-vdW-DF2": [0.0, 0.0, 0.0], "r²SCAN+rVV10": [0.0, 0.0, 0.0], "optB88-vdW": [0.0, 0.0, 0.0], "RPBE": [-16.5, -14.5, -13.0], "range": [16.5, 14.5, 13.0], "range_without_RPBE": [0.0, 0.0, 0.0]}}}, "in_rev-vdW-DF2": {"apart": {"tmeda*": "N to 1 Co (×2)", "CH3N(CH3)CH2CHN(CH3)CH3*": "N to 1 Co (×2); C to 2 Co; H to 1 Co", "H*": "H to 3 Co"}, "along_the_path": {"before": {"eV_against_the_top_on_the_structures_mesh": -0.47, "parting_C10–H11_Å": 1.15, "bonded": "N to 1 Co"}, "top": {"eV_against_the_top_on_the_structures_mesh": 0.0, "parting_C10–H11_Å": 1.65, "bonded": "H to 1 Co; N to 1 Co"}, "after": {"eV_against_the_top_on_the_structures_mesh": -0.32, "parting_C10–H11_Å": 2.41, "bonded": "C to 1 Co; H to 3 Co; N to 1 Co"}}, "at_the_top": {"bonds_to_the_slab_Å": {"H11–Co(s)": [1.62], "N16–Co(s)": [2.24]}, "own_bonds_Å": {"C1–N5": 1.45, "N5–C6": 1.44, "N5–C10": 1.39, "C10–C13": 1.51, "C13–N16": 1.48, "N16–C17": 1.48, "N16–C21": 1.48}, "bader_charge_e": -0.05, "bader_charges_e": {"C1": 0.32, "N5": -1.03, "C6": 0.33, "C10": 0.31, "C13": 0.31, "N16": -0.93, "C17": 0.29, "C21": 0.28}, "work_function_eV": {"clean": 5.21, "with_it": 3.33}, "d_band_centre_of_the_bonded_atoms_when_clean_eV": -1.39, "moment_of_the_cell_μB": {"clean": 106.89, "with_it": 106.06}, "largest_move_of_a_slab_atom_Å": 0.17, "wavenumbers_cm-1": "797i 54 69 78 100 118 142 145 190 203 214 246 264 308 319 329 357 426 454 478 506 531 646 782 829 878 950 989 1004 1029 1034 1062 1074 1095 1114 1139 1143 1200 1220 1256 1306 1325 1364 1373 1386 1396 1402 1406 1407 1418 1421 1424 1432 1436 1440 1443 1517 2634 2705 2818 2852 2864 2915 2952 2966 2968 2982 2989 2999 3029 3032 3036", "structure_Å": "C1 0.00 0.00 3.43; H2 0.35 -0.42 2.45; H3 -0.93 -0.52 3.71; H4 0.77 -0.20 4.19; N5 -0.22 1.43 3.31; C6 1.00 2.19 3.17; H7 1.69 1.94 3.99; H8 1.53 1.96 2.20; H9 0.79 3.27 3.18; C10 -1.29 1.84 2.52; H11 -1.12 0.89 1.18; H12 -1.27 2.93 2.38; C13 -2.64 1.31 2.95; H14 -2.79 0.26 2.62; H15 -2.69 1.33 4.06; N16 -3.78 2.09 2.41; C17 -5.02 1.43 2.89; H18 -5.06 0.39 2.52; H19 -5.89 1.97 2.50; H20 -5.05 1.43 4.00; C21 -3.78 3.46 2.96; H22 -4.69 3.98 2.63; H23 -2.92 4.04 2.59; H24 -3.76 3.43 4.07; Co(s) -1.20 2.10 0.10; Co(s) -3.72 2.11 0.17"}}, "notes": ["In RPBE the reactant lies above the free molecule at this structure, so that method's rates here mean little.", "No barrier was sought between the gas and its adsorbed state."], "run_times": ["a search for a fragment's poses with the learned potential PET-MAD (88 atoms): 1,132 s on 16 vCPUs (Intel Xeon).", "a search for a step's saddles with the learned potential PET-MAD (88 atoms): 792 s on 16 vCPUs (AMD EPYC).", "rev-vdW-DF2 search for a saddle and its ends in our DFT code, with the learned potential PET-MAD choosing the steps, 2 runs (88 atoms): 546 to 1,209 s each on 16 vCPUs (AMD EPYC).", "rev-vdW-DF2 relaxation of a slab in our DFT code (64 atoms): 82 s on 16 vCPUs (Intel Xeon).", "rev-vdW-DF2 single point on a slab in our DFT code, with a search for lower electronic states, 3 runs (64 to 88 atoms): 125 to 431 s each on 16 vCPUs (AMD EPYC, Intel Xeon).", "r²SCAN+rVV10 single point on a slab in our DFT code, with a search for lower electronic states, 2 runs (64 to 88 atoms): 301 to 463 s each on 16 vCPUs (AMD EPYC, Intel Xeon).", "optB88-vdW single point on a slab in our DFT code, with a search for lower electronic states, 2 runs (64 to 88 atoms): 136 to 152 s each on 16 vCPUs (AMD EPYC).", "RPBE single point on a slab in our DFT code, with a search for lower electronic states, 2 runs (64 to 88 atoms): 103 to 192 s each on 16 vCPUs (AMD EPYC).", "searches for saddles and their ends with a learned potential, and not DFT (88 atoms): 9 s on one shared H100.", "rev-vdW-DF2 force constants of an adsorbate by finite differences in our DFT code, 4 runs (88 atoms): 756 to 4,037 s each on 16 vCPUs (AMD EPYC, Intel Xeon)."]}